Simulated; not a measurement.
{"molecule": "BMe2(NH2)", "what": "How aminodimethylborane ionises, takes up an electron and breaks into ions, in the gas", "formula": "C2H8BN", "ligands": {"Me": "methyl", "NH2": "amido"}, "about": "Each species is calculated as one molecule in vacuum, in its lowest form found. Molecules are chosen to fill series, and some have never been made.", "series": ["The ions of MMe2(NH2), in the gas", "The ions of B(NH2)X2, in the gas", "The ions of BMe2X, in the gas", "The ions of BMeₙ(NH2), in the gas", "The ions of BMe₃₋ₙ(NH2)ₙ, in the gas", "Ions by the loss of Me from MMe2(NH2), in the gas", "Ions by the loss of X from B(NH2)X2, in the gas", "Ions by the loss of Me from BMe2X, in the gas", "Ions by the loss of Me from BMe₃₋ₙ(NH2)ₙ, in the gas", "Ions by the loss of NH2 from MMe2(NH2), in the gas", "Ions by the loss of NH2 from B(NH2)X2, in the gas", "Ions by the loss of X from BMe2X, in the gas", "Ions by the loss of NH2 from BMeₙ(NH2), in the gas", "Ions by the loss of NH2 from BMe₃₋ₙ(NH2)ₙ, in the gas"], "method": {"program": "PySCF 2.15.1, with density fitting. Our own code converges most of its orbitals, by direct minimisation, moves the atoms, and does some of its sums in a faster order.", "structures": "Relaxed in ωB97X-D3(BJ) and def2-TZVP (def2-SVP on C and H past 12 atoms), with core potentials beyond Kr, and with diffuse s and p functions for an anion. Differences of its forces gave the harmonic vibrations. Hirshfeld's charges and spins rest on spherical, spin-restricted Hartree–Fock atoms in their ground configurations, with fractional fillings.", "search": "A neutral's shapes, conformers and spins were searched with the learned potential OrbMol-v2, and then with DFT. Each ion was relaxed in its likely spins, first in def2-SVP, from the neutral's structure, from forms that the potential proposed and, with up to 8 atoms, from stretched and bent ones. It's the lowest form that any start reached, even if its bonds changed. Other isomers weren't searched for, and may lie lower.", "energies": "Differences of single points on those structures, with all electrons and scalar relativity (X2C), in x2c-TZVPPall with diffuse s, p and d functions (on H, x2c-TZVPall with a diffuse s). Each electronic state is the lowest found in ωB97X-D3(BJ), and the other methods start from it. Open shells are unrestricted, and so is a singlet where that was found to lower it. The main method is ωB97M-V, whose VV10 term is added after convergence, and B2GP-PLYP is a double hybrid. Each species has the spin that is lowest in ωB97M-V, unless all three other functionals put another lower. PBE0, and r²SCAN more so, tend to spread a hole or an extra electron too widely, which makes such ions too stable. An anion counts only if it holds its electron, in ωB97M-V and at its own structure, since the energy of one that doesn't depends on the basis.", "CCSD(T)": "On BHandHLYP's determinant of the same state, in x2c-QZVPPall with diffuse s to f functions (on H, x2c-TZVPPall with diffuse s and p). The empty orbitals are cut to the natural ones with fillings over about 10⁻⁴, and MP2 adds the rest. The valence is correlated, with the outer core of groups 1 to 12 and the filled d shell of groups 13 and 14. It isn't extrapolated to a complete basis.", "shared_terms": "Every method's value includes the same spin–orbit shift, from two-component X2C with Boettger's screening, in a split-valence basis, with 30% exact and 70% non-collinear Slater exchange, whose spin part is scaled where a transition metal's spin would otherwise change. In tests that scaling itself lowered a state by up to 0.14 eV (2% of an ionisation energy), and which states had it isn't recorded. The shift can also miss much of a degenerate level's lowering, which matters most in small radicals of heavy metals. Adiabatic values and thresholds are for 0 K, with the same unscaled zero-point energies. Vertical ones have none. An affinity is positive where the anion lies below the neutral.", "neutrals_whose_search_was_refined_in_PBE0-D3(BJ)_in_dft": ["BMe2(NH2)", "BMe(NH2)", "CH3", "BMe2", "NH2"]}, "checks_against_measurements": ["On 58 measured vertical ionisation energies of main-group molecules (all closed-shell, and mostly halides, hydrides and organics), ωB97M-V is off by a mean of 0.14 eV (1.3%), which passes the limit of 3% that was set beforehand, as do its trends. Its mean signed error is -0.7%, and its largest is 0.64 eV. Its differences between related molecules are 8% off, and 123 of the 123 that are clearly not zero have the right sign. The other methods' mean errors are PBE0-D3(BJ) 2.6% on 58, r²SCAN-D4 3.9% on 58, B2GP-PLYP-D3(BJ) 1.5% on 58, CCSD(T) 0.8% on 57.", "On 34 measured adiabatic ionisation energies of main-group molecules (mostly small hydrides, halides and alkyls, and none of Ga, In, Sn or Zn), ωB97M-V is off by a mean of 0.16 eV (1.6%), which passes the limit of 3% that was set beforehand, as do its trends. It had no case like this one, so this counts as unchecked.", "On 16 measured thresholds of dissociative ionisation (of halomethanes, three hydrides and three carbonyls), ωB97M-V is off by a mean of 0.25 eV (2.1%), which passes the limit of 3% that was set beforehand, as do its trends. It had no case like this one, so this counts as unchecked.", "Vertical affinities and the other thresholds have no check of their own."], "check_of_the_search": "120 of these molecules, of up to 25 atoms, were drawn at random and calculated again from other starts, with twice the search. Of 63 main-group ones, 59 kept their ionisation energies and adiabatic affinity within 0.05 eV (about 0.5% of an ionisation energy), and in 1 a value changed by over 0.2 eV or only one search found the ion. Of 57 with a transition metal, 54 kept their ionisation energies and adiabatic affinity within 0.05 eV (about 0.5% of an ionisation energy), and in none a value changed by over 0.2 eV or only one search found the ion.", "check_in_a_second_code": "Psi4 1.11 repeated ωB97M-V's single points for 56 small molecules drawn at random, from its own first guess and with no search for the electronic state. Of 99 adiabatic ionisation energies and affinities, 88 agree within 0.02 eV (about 0.2% of an ionisation energy, or 1% of an affinity), and 9 differ by over 0.1 eV. In 8 of those Psi4's total energies are the higher, as they would be if it stopped in a higher state. The median difference is 0.3 meV. ", "ionisation": {"vertical_ionisation_energy": {"eV": {"ωB97M-V": 10.52, "PBE0-D3(BJ)": 10.33, "r²SCAN-D4": 10.16, "B2GP-PLYP-D3(BJ)": 10.49, "CCSD(T)": 10.6}, "agreement": "They agree on its sign, and span 0.44 eV (4% of ωB97M-V's).", "of_which_eV": {"spin–orbit": 0.0}}, "adiabatic_ionisation_energy": {"eV": {"ωB97M-V": 9.65, "PBE0-D3(BJ)": 9.46, "r²SCAN-D4": 9.32, "B2GP-PLYP-D3(BJ)": 9.67, "CCSD(T)": 9.78}, "agreement": "They agree on its sign, and span 0.46 eV (5% of ωB97M-V's).", "of_which_eV": {"zero-point": -0.12, "spin–orbit": 0.0}}, "the_ion's_relaxation_from_the_neutral's_structure_in_ωB97M-V_eV": -0.75, "the_orbital_that_is_emptied_in_ωB97M-V": {"percent_on": {"N 2p": 78, "B 2p": 9, "C 2p": 6, "H 1s": 6}, "rms_radius_Å": 1.4, "without_that_electron_it_is_a": "doublet"}}, "attachment": {"notes": ["At the neutral's structure, BMe2(NH2)⁻ isn't bound in these calculations, so no vertical affinity is given.", "No form of BMe2(NH2)⁻ was found that holds its electron and lies less than 1 eV above BMe2(NH2), in ωB97X-D3(BJ) and without zero-point energy."]}, "breaking": {"a_threshold_is": "The least energy that an electron has to bring, for two parts at rest in their lowest forms. An ion can appear later than that, since no barrier or rate of breaking is calculated, and attachment happens only at the molecule's resonances, which aren't calculated either. A negative threshold means that the step gives out energy. To break a bond into neutrals or an ion pair, an electron usually has to excite the molecule first, which can take several eV more than the energy given. Only the breaks that are listed were calculated, and another, such as one within a ligand or the loss of H2 or HX, may need less.", "breaks": [{"parts": [{"species": "BMe(NH2)", "name": "amido(methyl)boron", "spins": {"BMe(NH2)": "doublet", "BMe(NH2)⁺": "singlet", "BMe(NH2)⁻": "singlet"}, "in_ωB97M-V_eV": {"adiabatic ionisation energy": 5.92, "adiabatic electron affinity": 0.01}}, {"species": "CH3", "name": "methyl radical", "spins": {"CH3": "doublet", "CH3⁺": "singlet", "CH3⁻": "singlet"}, "in_ωB97M-V_eV": {"adiabatic ionisation energy": 9.74, "adiabatic electron affinity": 0.05}}], "thresholds": [{"bond dissociation energy at 0 K": "BMe2(NH2) → BMe(NH2) + CH3", "eV": {"ωB97M-V": 4.51, "PBE0-D3(BJ)": 4.3, "r²SCAN-D4": 4.07, "B2GP-PLYP-D3(BJ)": 4.34, "CCSD(T)": 4.41}, "agreement": "They agree on its sign, and span 0.44 eV (10% of ωB97M-V's).", "of_which_eV": {"zero-point": -0.26, "spin–orbit": 0.0}}, {"dissociative ionisation": "e⁻ + BMe2(NH2) → BMe(NH2)⁺ + CH3 + 2 e⁻", "eV": {"ωB97M-V": 10.43, "PBE0-D3(BJ)": 10.46, "r²SCAN-D4": 10.28, "B2GP-PLYP-D3(BJ)": 10.39, "CCSD(T)": 10.54}, "agreement": "They agree on its sign, and span 0.26 eV (2% of ωB97M-V's).", "of_which_eV": {"zero-point": -0.29, "spin–orbit": 0.0}, "dissociation_energy_of_BMe2(NH2)⁺_into_these_in_ωB97M-V_eV": 0.78}, {"dissociative ionisation": "e⁻ + BMe2(NH2) → BMe(NH2) + CH3⁺ + 2 e⁻", "eV": {"ωB97M-V": 14.24, "PBE0-D3(BJ)": 14.29, "r²SCAN-D4": 14.23, "B2GP-PLYP-D3(BJ)": 14.12, "CCSD(T)": 14.22}, "agreement": "They agree on its sign, and span 0.17 eV (1% of ωB97M-V's).", "of_which_eV": {"zero-point": -0.22, "spin–orbit": 0.0}, "dissociation_energy_of_BMe2(NH2)⁺_into_these_in_ωB97M-V_eV": 4.59}, {"dissociative attachment": "e⁻ + BMe2(NH2) → BMe(NH2)⁻ + CH3", "eV": {"ωB97M-V": 4.5, "PBE0-D3(BJ)": 4.44, "r²SCAN-D4": 4.24, "B2GP-PLYP-D3(BJ)": 4.41, "CCSD(T)": 4.3}, "agreement": "They agree on its sign, and span 0.26 eV (6% of ωB97M-V's).", "of_which_eV": {"zero-point": -0.32, "spin–orbit": 0.0}}, {"dissociative attachment": "e⁻ + BMe2(NH2) → BMe(NH2) + CH3⁻", "eV": {"ωB97M-V": 4.45, "PBE0-D3(BJ)": 4.37, "r²SCAN-D4": 4.2, "B2GP-PLYP-D3(BJ)": 4.39, "CCSD(T)": 4.36}, "agreement": "They agree on its sign, and span 0.25 eV (6% of ωB97M-V's).", "of_which_eV": {"zero-point": -0.29, "spin–orbit": 0.0}}, {"ion pair": "e⁻ + BMe2(NH2) → BMe(NH2)⁺ + CH3⁻ + e⁻", "eV": {"ωB97M-V": 10.38, "PBE0-D3(BJ)": 10.53, "r²SCAN-D4": 10.41, "B2GP-PLYP-D3(BJ)": 10.44, "CCSD(T)": 10.49}, "agreement": "They agree on its sign, and span 0.15 eV (1% of ωB97M-V's).", "of_which_eV": {"zero-point": -0.32, "spin–orbit": 0.0}}]}, {"parts": [{"species": "BMe2", "name": "dimethylboron", "spins": {"BMe2": "doublet", "BMe2⁺": "singlet", "BMe2⁻": "singlet"}, "in_ωB97M-V_eV": {"adiabatic ionisation energy": 5.87, "adiabatic electron affinity": 0.06}}, {"species": "NH2", "name": "amino radical", "spins": {"NH2": "doublet", "NH2⁺": "triplet", "NH2⁻": "singlet"}, "in_ωB97M-V_eV": {"adiabatic ionisation energy": 11.11, "adiabatic electron affinity": 0.67}}], "thresholds": [{"bond dissociation energy at 0 K": "BMe2(NH2) → BMe2 + NH2", "eV": {"ωB97M-V": 5.88, "PBE0-D3(BJ)": 5.67, "r²SCAN-D4": 5.49, "B2GP-PLYP-D3(BJ)": 5.76, "CCSD(T)": 5.81}, "agreement": "They agree on its sign, and span 0.39 eV (7% of ωB97M-V's).", "of_which_eV": {"zero-point": -0.33, "spin–orbit": 0.0}}, {"dissociative ionisation": "e⁻ + BMe2(NH2) → BMe2⁺ + NH2 + 2 e⁻", "eV": {"ωB97M-V": 11.74, "PBE0-D3(BJ)": 11.74, "r²SCAN-D4": 11.6, "B2GP-PLYP-D3(BJ)": 11.75, "CCSD(T)": 11.88}, "agreement": "They agree on its sign, and span 0.28 eV (2% of ωB97M-V's).", "of_which_eV": {"zero-point": -0.33, "spin–orbit": 0.0}, "dissociation_energy_of_BMe2(NH2)⁺_into_these_in_ωB97M-V_eV": 2.1}, {"dissociative ionisation": "e⁻ + BMe2(NH2) → BMe2 + NH2⁺ + 2 e⁻", "eV": {"ωB97M-V": 16.98, "PBE0-D3(BJ)": 16.76, "r²SCAN-D4": 16.57, "B2GP-PLYP-D3(BJ)": 16.84, "CCSD(T)": 16.93}, "agreement": "They agree on its sign, and span 0.41 eV (2% of ωB97M-V's).", "of_which_eV": {"zero-point": -0.39, "spin–orbit": 0.0}, "dissociation_energy_of_BMe2(NH2)⁺_into_these_in_ωB97M-V_eV": 7.34}, {"dissociative attachment": "e⁻ + BMe2(NH2) → BMe2⁻ + NH2", "eV": {"ωB97M-V": 5.82, "PBE0-D3(BJ)": 5.78, "r²SCAN-D4": 5.64, "B2GP-PLYP-D3(BJ)": 5.8, "CCSD(T)": 5.64}, "agreement": "They agree on its sign, and span 0.18 eV (3% of ωB97M-V's).", "of_which_eV": {"zero-point": -0.38, "spin–orbit": 0.0}}, {"dissociative attachment": "e⁻ + BMe2(NH2) → BMe2 + NH2⁻", "eV": {"ωB97M-V": 5.21, "PBE0-D3(BJ)": 5.13, "r²SCAN-D4": 4.96, "B2GP-PLYP-D3(BJ)": 5.11, "CCSD(T)": 5.09}, "agreement": "They agree on its sign, and span 0.25 eV (5% of ωB97M-V's).", "of_which_eV": {"zero-point": -0.34, "spin–orbit": 0.0}}, {"ion pair": "e⁻ + BMe2(NH2) → BMe2⁺ + NH2⁻ + e⁻", "eV": {"ωB97M-V": 11.07, "PBE0-D3(BJ)": 11.2, "r²SCAN-D4": 11.07, "B2GP-PLYP-D3(BJ)": 11.1, "CCSD(T)": 11.15}, "agreement": "They agree on its sign, and span 0.13 eV (1% of ωB97M-V's).", "of_which_eV": {"zero-point": -0.34, "spin–orbit": 0.0}}]}], "notes": ["In ωB97M-V the lowest dissociative ionisation here is e⁻ + BMe2(NH2) → BMe(NH2)⁺ + CH3 + 2 e⁻, at 10.43 eV. It's the lowest in the other methods too.", "In ωB97M-V the lowest dissociative attachment here is e⁻ + BMe2(NH2) → BMe(NH2) + CH3⁻, at 4.45 eV. Another is lower in CCSD(T)."]}, "structures": [{"species": "BMe2(NH2)", "spin": "singlet", "in_ωB97X-D3(BJ)": {"parts": [{"part": "B", "count": 1, "Hirshfeld_charge_e": 0.17}, {"part": "Me", "count": 2, "distances_Å": {"B–C": 1.584}, "Hirshfeld_charge_e": -0.08}, {"part": "NH2", "count": 1, "distances_Å": {"B–N": 1.404}, "Hirshfeld_charge_e": 0.0}], "angles_degrees": {"C–B–C": [121], "C–B–N": [120]}, "zero_point_energy_eV": 2.87, "atoms_Å": "B 0.000 0.000 0.000; C 0.586 -1.418 -0.394; H 1.463 -1.654 0.219; H -0.147 -2.206 -0.185; H 0.879 -1.504 -1.445; C -0.468 0.298 1.484; H -0.855 1.310 1.635; H 0.361 0.148 2.184; H -1.249 -0.408 1.788; N -0.106 1.003 -0.976; H -0.474 1.920 -0.784; H 0.180 0.872 -1.932"}}, {"species": "BMe2(NH2)⁺", "spin": "doublet", "⟨S²⟩_in_ωB97M-V": 0.76, "starts_relaxed": {"by the learned potential": 22, "by DFT": 3}, "in_ωB97X-D3(BJ)": {"parts": [{"part": "B", "count": 1, "Hirshfeld_charge_e": 0.3, "Hirshfeld_spin": 0.06}, {"part": "Me", "count": 2, "distances_Å": {"B–C": 1.568}, "Hirshfeld_charge_e": 0.11, "Hirshfeld_spin": 0.1}, {"part": "NH2", "count": 1, "distances_Å": {"B–N": 1.471}, "Hirshfeld_charge_e": 0.48, "Hirshfeld_spin": 0.73}], "angles_degrees": {"C–B–C": [125], "C–B–N": [118]}, "zero_point_energy_eV": 2.75, "atoms_Å": "B 0.000 0.000 0.000; C 0.443 0.919 -1.190; H -0.186 0.727 -2.062; H 1.459 0.574 -1.438; H 0.493 1.985 -0.970; C -0.702 -1.393 -0.160; H -0.559 -2.091 0.664; H -1.775 -1.152 -0.220; H -0.418 -1.844 -1.112; N 0.262 0.479 1.366; H 1.175 0.415 1.818; H -0.454 0.908 1.956"}}], "run_times": ["ωB97X-D3(BJ) relaxations of a neutral species, with its vibrations, and its single points in four functionals and with spin–orbit coupling, and its ions at that structure, its Hartree–Fock orbitals and its dipole in small fields, in PySCF, 5 runs (3 to 12 atoms): 35 to 753 s each on 4 vCPUs (AMD EPYC).", "CCSD(T) in a quadruple-zeta basis, in PySCF, 2 runs (12 atoms): 208 to 249 s each on 8 vCPUs (AMD EPYC).", "search over the ions' shapes, conformers and spins, with the learned potential OrbMol-v2, 5 runs (3 to 12 atoms): 16 to 38 s each on 4 vCPUs (AMD EPYC, Intel Xeon).", "ωB97X-D3(BJ) relaxations of a cation, with its vibrations, and its single points in four functionals and with spin–orbit coupling, in PySCF, 5 runs (3 to 12 atoms): 17 to 584 s each on 4 vCPUs (AMD EPYC).", "ωB97X-D3(BJ) relaxations of an anion, in PySCF (12 atoms): 48 s on 4 vCPUs (AMD EPYC).", "CCSD(T) in a quadruple-zeta basis, in PySCF, 12 runs (3 to 9 atoms): 9 to 128 s each on 4 vCPUs (AMD EPYC, Intel Xeon).", "ωB97X-D3(BJ) relaxations of an anion, with its vibrations, and its single points in four functionals and with spin–orbit coupling, in PySCF, 4 runs (3 to 9 atoms): 26 to 258 s each on 4 vCPUs (AMD EPYC)."]}